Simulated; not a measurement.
{"formula": "ScPTe", "space_group": "Pmmn", "property": "optical response and colour of a metal", "method": {"name": "r²SCAN+rVV10", "program": "dft", "known_error": "In our tests on 21 metals, its reflectance near 633 nm missed the measured one by 4 percentage points in the median, but by 19 to 28 in copper, TiN and AuAl₂, and in an earlier test by 38 in VN."}, "notes": ["The spectrum is that of independent particles, without local fields or spin–orbit coupling. The free electrons' damping isn't calculated, but taken as 0.1 eV. The transitions between bands are smeared by 0.1 eV, and their lifetimes, which would smooth peaks and dips, are left out.", "A reflectance is a flat surface's at normal incidence, and the colour is that of its mirror reflection in daylight. They and ε are means over polarisations. The film is free-standing and has that mean ε, and the sunlight is AM1.5G. The sphere is far smaller than the wavelength, and a value for a range is a mean over photon energy. The dip is the lowest clear local minimum from 390 to 750 nm, and its place is only rough.", "Local fields would change ε most for light polarised perpendicular to its layers.", "The lowest plasmon is taken as the first energy at which ε₁ rises through zero with an ε₂ under 2, or under 5 if that zero is sharp. The strongest peak of energy loss can lie far higher. Over 8 eV ε₁ often grazes zero, so the plasmon can be many eV wide, and another zero could have counted. Its energy hasn't been tested against measurement."], "caution": "The crystal's structure or ground state is in some doubt; see the notes after the results.", "structure": {"origin_choice": 2, "cell": {"a": 3.539, "b": 3.722, "c": 10.261}, "sites": [["Sc", "2a", 0.25, 0.25, 0.2006], ["P", "2b", 0.25, 0.75, 0.0008], ["Te", "2a", 0.25, 0.25, 0.6578]], "relaxed_in": "r²SCAN+rVV10", "starting_structure": "a calculated one from the Alexandria database"}, "values": {"unscreened_plasma_energy_of_free_electrons_eV": 5.14, "least_unscreened_plasma_energy_over_polarisations_eV": 0.68, "polarisation_of_plasmon_and_onset": "along a", "lowest_plasmon_eV": 17.54, "interband_onset_eV": null, "reflectance_percent": {"450 nm": 42, "550 nm": 32, "633 nm": 38, "650 nm": 40}, "permittivity_at_633_nm": {"ε1": 4.3, "ε2": 5.5}, "dip_in_reflectance": {"wavelength_nm": 560, "reflectance_percent": 32}, "interband_ε2": {"0.5 eV": 9.2, "0.75 eV": 7.9, "1 eV": 10, "1.25 eV": 8.6, "1.5 eV": 5.9, "2 eV": 5.2, "3 eV": 13, "5 eV": 8.9}, "colour_CIELAB": {"L*": 65, "a*": 8, "b*": -9, "C*": 12}, "sunlight_absorbed_by_an_opaque_piece_percent": 49, "daylight_through_a_10_nm_film_percent": 50, "width_of_hyperbolic_range_eV": 1.54, "absorption_of_a_small_sphere_in_water_um2_per_um3": {"400 to 700 nm": 14, "700 to 1350 nm": 7.2}, "mean_interband_ε2_from_800_to_2500_nm": 8.2}, "ground_state": {"method": "r²SCAN+rVV10", "program": "dft", "energy_above_hull_meV_per_atom": 78, "magnetic_order": "none"}, "notes_on_the_results": {"notes": ["The free electrons' plasma energy is 5.14 eV (6.5 along a, 6.0 along b and 0.7 along c). The plasmon is given for light polarised along a, where the crystal conducts best. That polarisation's ε₁ first rises through zero at 2.16 eV, but with an ε₂ of 4.8 that is too damped to count as a plasmon. With such a loss a zero counts only if its width is under a fifth of its energy, and this one's width is 0.54 eV. The lowest zero that is sharp, or has little loss, is the plasmon at 17.54 eV.", "Up to 8 eV, the mean ε₂ of the transitions between bands has local peaks of 10 at 1.0 eV and 14 at 3.3 eV. For light polarised along a, the ε₂ of the transitions between bands is already over 1 at 0.3 eV, the lowest energy that is looked at, so no onset is given. A clear window, in which it stays under 1 just above the plasmon, is looked for only where the plasmon lies under 5 eV.", "At 633 nm, by axis, ε is −3.7 + 5.0i along a, 3.4 + 6.3i along b and 13 + 5.1i along c. Depending on the polarisation, it reflects 53% along a, 28% along b and 34% along c, a contrast of 25 points.", "Between 0.5 and 5 eV, a small sphere of it in water absorbs with its most prominent peak at 1.99 eV, where its cross-section for each volume is 20 μm² per μm³ and ε is −3.1 + 5.0i for the polarisation that absorbs most. By 5 eV that cross-section has risen further, to 53. The sphere's plasmon needs ε₁ near −3.5 and a small ε₂.", "From 0.34 eV to 1.88 eV the crystal is hyperbolic: ε₁ is negative for one polarisation and positive for another, and in both larger in size than ε₂. The loss matters least at 0.80 eV, where ε is −55 + 16i along a, −41 + 21i along b and 12 + 3.5i along c. Its lower end is set by the positive ε₁, and just beyond it ε is 8.5 + 8.8i along c. Its upper end is set by the negative ε₁, and just beyond it ε is −5.1 + 5.3i along a.", "The remaining notes are on the crystal's structure and ground state.", "The crystal's relaxation began in space group P2_1/m with 6 atoms in the primitive cell, and ended within 0.03 Å of the higher symmetry of space group Pmmn.", "Started from a learned potential's guess instead, DFT relaxes the crystal into another form, with space group P2_1/m and 22.49 Å³ per atom, which is 13 meV per atom lower, and which the energy above the hull doesn't count."]}, "run_times": {"this_property": ["r²SCAN+rVV10 single point with independent-particle optics (6 atoms, 432 k-points, 216-point k-mesh for the optics, 83 bands, k·p interpolation between the k-points): 66 s on 4 vCPUs (Intel Xeon)."]}}